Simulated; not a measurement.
{"step": "CH3NC(CH3)O* + O* → CH3C(O)NCH2* + OH*", "face": "Rh(111)", "about": "Part of a network of reactions for the thermal atomic layer deposition of Rh on itself. The slab was cut from the crystal at rev-vdW-DF2's lattice (a = 3.811 Å), and is 6.6 Å thick, with its lowest 50% of atoms held. In rev-vdW-DF2's tests of this slab with Cl, CO and an adatom, a finer k-mesh than the energies' moved an energy of adsorption by up to 0.01 eV (0.6%), a wider cell (where the site was the same) by 0.04 eV (2.1%), and more held layers by 0.06 eV (3.0%), where the percentages are of those energies' mean size. The clean slab has no moment in rev-vdW-DF2, but r²SCAN+rVV10 has a magnetic state that is 3 meV an atom lower, which isn't used.", "method": "Plane-wave PAW DFT in our DFT code. rev-vdW-DF2 made the structures and vibrations, from starts that learned potentials proposed, and r²SCAN+rVV10, optB88-vdW and RPBE are single points on those structures. optB88-vdW is close kin to rev-vdW-DF2, so their agreement shows little, and RPBE has no dispersion, so it binds large fragments too weakly. A star marks what is adsorbed. Each fragment is alone in its cell on a clean face, where a film that grows is crowded and rough. Energies are electronic, with no zero-point energy unless they say so. The slab is Rh64, with its lowest 32 atoms held, in a cell of 1.01 nm² by 25 Å, with a dipole correction. Its k-mesh is 2×2 shifted for structures and 3×3 shifted for energies, which are extrapolated from a Gaussian smearing of 0.2 eV. Each energy had a search for lower electronic states. rev-vdW-DF2's also tested for a magnet, and the other methods have spin only where it found one. Wavenumbers are with the slab held still, so by the reduced mass the stretch of a bond to one of its atoms is too low, by up to about half where that atom is much the lighter. Reactants and products are each at their lowest found, and apart, from runs that aren't among those timed here. Atoms count as bonded within 1.22 times the sum of their covalent radii plus 0.1 Å, and hollows of different stacking aren't told apart.", "search": "The learned potential PET-MAD began 18 scans and 40 guesses with the bonds half made, and refined the lowest, which it also tried at 24 other places. Another learned potential climbed from 32 copies of the lowest tops. DFT tried 3 of the lowest paths, and a lower one may exist. Moves between sites and conformers are taken to be faster than the step. One calculator jumped between all these structures, which is the likely cause of any warning on its trajectory's energy.", "known_errors": ["Against 15 barriers of small molecules on Ru, Rh, Ir and NiAl, derived from measurements (three are those of functionals that match molecular beams, one of them RPBE), the mean absolute error was 0.41 eV (46% of the mean size) in rev-vdW-DF2, 0.50 (55%) in r²SCAN+rVV10, 0.35 (39%) in optB88-vdW and 0.16 (18%) in RPBE. On average rev-vdW-DF2 put the 7 from the gas 0.56 eV (77%) too low, the 5 splittings on the surface 0.29 eV (31%) too low and the 3 recombinations 0.28 eV (22%) too high. In rev-vdW-DF2, 29 differences between them of over 0.2 eV (0.87 on average) were 58% off, and 86% had the right sign. So rev-vdW-DF2 missed our pass mark (0.2 eV and 25%, with differences under 50% off and 85% right in sign). RPBE met it. Trends between faces are barely tested. No measured case had a halogen, a precursor or a large ligand, or was on Mo or a silicide.", "A random 162 steps were searched again on PET-MAD alone, about three times as hard and from another seed. In rev-vdW-DF2 its top was over 0.1 eV lower (about 14% of a typical barrier) in 24, and that much higher in 11. Only 10 of the lower ones were converged saddles that lead to the products, and those were at most 0.5 eV lower.", "As a test of the program alone, VASP made r²SCAN+rVV10 single points on the same structures for 1099 steps of smaller fragments without spin. Its barriers differed from our DFT code's by a mean 0.004 eV (0.6% of their mean size), and by at most 0.03."], "outcome": "The top is a saddle that was converged on DFT's forces, with a negative curvature along its mode. DFT relaxations from its two sides gave the structures before and after it. Those could stop at 0.05 eV/Å, so either may be a shelf and no true minimum.", "top_above_the_reactants_eV": {"rev-vdW-DF2": 1.37, "r²SCAN+rVV10": 1.4, "optB88-vdW": 1.5, "RPBE": 1.68, "range": "0.31 eV, 21% of their mean size (0.13 eV without RPBE)"}, "reaction_energy_eV": {"rev-vdW-DF2": 0.1, "r²SCAN+rVV10": 0.02, "optB88-vdW": 0.19, "RPBE": 0.43, "range": "0.41 eV, 222% of their mean size (0.17 eV without RPBE)", "signs": "too near zero to tell"}, "rates": {"about": "By transition-state theory, at kT/h over the highest in free energy of the top and the two sides, with no tunnelling, diffusion or count of equivalent paths. Where two fragments meet, a constant is per site, and is to be multiplied by both coverages. The adsorbate's atoms vibrate harmonically on a rigid slab, with imaginary modes and those under 50 cm⁻¹ raised to that, which understates the entropy of what is loosely bound.", "°C": [200, 300, 400], "forward": {"rev-vdW-DF2_zero_point_change_to_the_top_eV": -0.18, "rev-vdW-DF2_prefactor_over_the_top_at_300_°C_per_s": "1.2e+12", "log10_rate_constant_per_s": {"rev-vdW-DF2": [-0.6, 1.6, 3.2], "r²SCAN+rVV10": [-1.0, 1.3, 3.0], "optB88-vdW": [-2.0, 0.5, 2.3], "RPBE": [-3.9, -1.1, 0.9], "range": [3.3, 2.7, 2.3], "range_without_RPBE": [1.4, 1.1, 0.9]}}, "backward": {"rev-vdW-DF2_zero_point_change_to_the_top_eV": -0.13, "rev-vdW-DF2_prefactor_over_the_top_at_300_°C_per_s": "5.1e+12", "log10_rate_constant_per_s": {"rev-vdW-DF2": [0.6, 2.7, 4.2], "r²SCAN+rVV10": [-0.7, 1.6, 3.3], "optB88-vdW": [0.2, 2.4, 3.9], "RPBE": [0.8, 2.9, 4.4], "range": [1.5, 1.3, 1.1], "range_without_RPBE": [1.3, 1.1, 0.9]}}}, "in_rev-vdW-DF2": {"apart": {"CH3NC(CH3)O*": "N to 1 Rh; O to 1 Rh", "O*": "O to 3 Rh", "CH3C(O)NCH2*": "C to 1 Rh; N to 2 Rh; O to 1 Rh", "OH*": "O to 3 Rh"}, "along_the_path": {"before": {"eV_against_the_top_on_the_structures_mesh": -1.31, "parting_C1–H4_Å": 1.11, "forming_H4–O12_Å": 3.13, "bonded": "N to 2 Rh; O to 1 Rh; O to 3 Rh"}, "top": {"eV_against_the_top_on_the_structures_mesh": 0.0, "parting_C1–H4_Å": 1.44, "forming_H4–O12_Å": 1.44, "bonded": "C to 1 Rh; H to 1 Rh; N to 2 Rh; O to 1 Rh; O to 2 Rh"}, "after": {"eV_against_the_top_on_the_structures_mesh": -1.22, "parting_C1–H4_Å": 3.8, "forming_H4–O12_Å": 0.97, "bonded": "C to 1 Rh; N to 2 Rh; O to 1 Rh; O to 3 Rh"}}, "at_the_top": {"bonds_to_the_slab_Å": {"C1–Rh(s)": [2.26], "H4–Rh(s)": [1.84], "N5–Rh(s)": [2.15, 2.16], "O11–Rh(s)": [2.1], "O12–Rh(s)": [1.99, 2.01]}, "own_bonds_Å": {"C1–N5": 1.46, "N5–C6": 1.37, "C6–C7": 1.5, "C6–O11": 1.26}, "bader_charge_e": -1.02, "bader_charges_e": {"C1": 0.12, "N5": -1.03, "C6": 1.25, "C7": 0.02, "O11": -1.07, "O12": -0.81}, "work_function_eV": {"clean": 5.43, "with_it": 4.42}, "d_band_centre_of_the_bonded_atoms_when_clean_eV": -1.77, "largest_move_of_a_slab_atom_Å": 0.09, "wavenumbers_cm-1": "1401i 42 125 143 162 172 193 244 271 306 317 441 505 538 570 586 621 810 975 984 1003 1019 1088 1148 1281 1345 1363 1400 1423 1433 1485 2895 2948 2989 3006 3069", "structure_Å": "C1 0.00 0.00 2.18; H2 -0.49 0.60 2.98; H3 0.20 -1.01 2.56; H4 -1.31 0.21 1.62; N5 1.21 0.68 1.71; C6 2.13 1.21 2.58; C7 1.93 1.09 4.06; H8 1.78 0.04 4.35; H9 1.03 1.65 4.37; H10 2.80 1.51 4.58; O11 3.15 1.80 2.15; O12 -2.63 0.78 1.54; Rh(s) -0.62 -0.47 0.06; Rh(s) 2.03 -0.42 0.04; Rh(s) 0.68 1.92 0.04; Rh(s) 3.41 1.95 0.07; Rh(s) -2.04 1.96 0.05; Rh(s) -3.35 -0.40 0.09"}}, "run_times": ["a search for a fragment's poses with the learned potential PET-MAD (75 atoms): 679 s on 16 vCPUs (AMD EPYC).", "a search for a step's saddles with the learned potential PET-MAD (76 atoms): 862 s on 16 vCPUs (AMD EPYC).", "rev-vdW-DF2 search for a saddle and its ends in our DFT code, with the learned potential PET-MAD choosing the steps (76 atoms): 706 s on 16 vCPUs (AMD EPYC).", "rev-vdW-DF2 relaxation of a slab in our DFT code (64 atoms): 27 s on 16 vCPUs (AMD EPYC).", "rev-vdW-DF2 single point on a slab in our DFT code, with a search for lower electronic states, 3 runs (64 to 76 atoms): 18 to 1,021 s each on 16 vCPUs (AMD EPYC).", "r²SCAN+rVV10 single point on a slab in our DFT code, with a search for lower electronic states, 2 runs (64 to 76 atoms): 101 to 135 s each on 16 vCPUs (AMD EPYC).", "optB88-vdW single point on a slab in our DFT code, with a search for lower electronic states, 2 runs (64 to 76 atoms): 40 to 59 s each on 16 vCPUs (AMD EPYC).", "RPBE single point on a slab in our DFT code, with a search for lower electronic states, 2 runs (64 to 76 atoms): 29 to 49 s each on 16 vCPUs (AMD EPYC).", "searches for saddles and their ends with a learned potential, and not DFT (76 atoms): 12 s on one shared H100.", "rev-vdW-DF2 force constants of an adsorbate by finite differences in our DFT code, 2 runs (76 atoms): 695 to 1,537 s each on 16 vCPUs (AMD EPYC, Intel Xeon)."]}